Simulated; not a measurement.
{"formula": "ZrZn2", "space_group": "Fd-3m", "property": "surface energy and work function", "of": {"face": "(1 0 0)", "termination": "half a plane of Zn, with Zr at 0.92 Å beneath it as cut"}, "method": {"name": "r²SCAN on a slab", "program": "our DFT code", "known_error": "In our r²SCAN tests on four faces of Fe and Ni, work functions were 0.25 to 1.0 eV too low, and Fe's mean surface energy matched measurement; other magnets' are untested."}, "notes": ["The slab was started in the crystal's magnetic order, and no other was tried at the face.", "The surface stress is rough: in our test on one face of a metal, it went from 0.8 to 1.9 N/m with the mesh and the thickness.", "The moments are sizes, for each element's outermost atoms, however deep those lie. Each is within a sphere whose radius is about 0.4 of its atom's shortest bond, so a change in that bond at the face changes the value by that alone.", "The cut leaves half of one plane on each side, and a face that ends in a whole plane can have very different values.", "The cut breaks 37.0 Zr–Zn (3.05 Å), 14.8 Zn–Zn (2.60 Å) and 7.4 Zr–Zr (3.18 Å) bonds per nm², for the two new faces together.", "The slab is bare and stoichiometric. A learned potential (PET-OMat) chose its cut and starting positions, from which r²SCAN relaxed it. A reconstruction may have been missed, and no other thickness was tried.", "The remaining notes are on the crystal's structure and ground state.", "r²SCAN can give a metal moments that are too large, or that the real one lacks, and can choose the wrong order."], "values": {"surface_energy_J_per_m2": 1.82, "work_function_eV": 3.79, "tensile_surface_stress_averaged_over_directions_N_per_m": 1.5, "outer_atoms_move_out_from_slab_middle_A": {"Zn": -0.14}, "moment_within_spheres_of_topmost_atoms_μB": {"Zr": 0.52}, "their_moment_within_spheres_in_the_crystal_μB": {"Zr": 0.7}}, "structure": {"origin_choice": 2, "cell": {"a": 7.354}, "sites": [["Zr", "8a", 0.125, 0.125, 0.125], ["Zn", "16d", 0.5, 0.5, 0.5]], "relaxed_in": "r²SCAN", "starting_structure": "a measured one from the Crystallography Open Database", "slab": {"atoms": 36, "thickness_A": 11.0, "surface_cell": {"a": 5.2, "b": 10.4, "gamma": 90.0}}}, "ground_state": {"method": "r²SCAN", "program": "our DFT code", "energy_above_hull_meV_per_atom": 0, "magnetic_order": "ferromagnetic"}, "notes_on_the_results": {"notes": ["Another cut of this face gives 1.83 J/m², as the mean of its two sides.", "Another cut of this face gives 1.8 J/m².", "The remaining notes are on the crystal's structure and ground state.", "Only estimates put some other structures of this formula higher, so one may still be lower. They rest partly on stored DFT results in our DFT code's r²SCAN and VASP's r²SCAN, shifted by a fit to the scale of our DFT code's r²SCAN, and partly on a structure that a learned potential relaxed, and DFT didn't."]}, "run_times": {"this_property": ["The learned potential PET-OMat, first guess at the structure, which DFT may not use (6 atoms): 9 s on 4 vCPUs (Intel Xeon).", "The learned potential PET-OMat, screening and relaxations of candidate slabs, 3 runs (at most 96 atoms): from 38 s (1 face) to 91 s (7 faces) on 16 vCPUs, summing to 2.8 min.", "Our DFT code, r²SCAN relaxation in a fixed cell (18 atoms, 49 k-points, spin-polarised, cell with vacuum, 4 steps): 1.9 min on 4 vCPUs (Intel Xeon Platinum 8175M).", "Our DFT code, r²SCAN relaxation in a fixed cell, 5 runs (spin-polarised, cell with vacuum): from 54 s (36 atoms, 28 k-points, 5 steps) to 3.0 min (48 atoms, 20 k-points, 5 steps) on 16 vCPUs, summing to 7.9 min.", "Our DFT code, r²SCAN single point, 6 runs (spin-polarised): from 56 s (6 atoms, 2,178 k-points) to 3.1 min (12 atoms, 1,200 k-points) on 4 vCPUs, summing to 10 min.", "Our DFT code, r²SCAN single point, 6 runs (spin-polarised): from 67 s (18 atoms, 121 k-points, cell with vacuum) to 3.5 min (48 atoms, 48 k-points, cell with vacuum) on 16 vCPUs, summing to 12 min.", "Together these used 6.9 vCPU-hours.", "These runs were for 6 cuts of its faces together."]}}